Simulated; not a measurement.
{"formula": "SrMgGe", "space_group": "Pnma", "property": "point defect", "of": {"defect": "N on Ge's site"}, "method": {"name": "HSE06 supercell at one k-point, with the atoms held where r²SCAN left them after a search in PBEsol, and corrected for its size", "program": "VASP 6.6.1, with our DFT code for the band gap and the permittivities, our DFT code for the step to the valence-band top, and pydefect 0.10.1 for the correction", "known_error": "Twenty donors' levels were 0.13 eV from measured ones on average, but the eight deeper than 0.1 eV were 0.3 off and the worst 1.2. Any check of this hybrid's levels against measurement, here or in the notes, used r²SCAN's step from the supercell's highest filled level to the valence-band top. None was repeated with the hybrid's own step, which is used here. That step is calculated in our DFT code, and is taken to be the same in VASP."}, "notes": ["Only the nearest neighbours are listed, so longer bonds may be left out.", "The remaining notes are on the crystal's structure and ground state.", "A real form can lie above another if it is made at high pressure or temperature. DFT can also misrank two forms, as r²SCAN puts rutile above anatase, and hcp Co above bcc."], "caution": "Some of these results are doubtful; see the notes after them.", "structure": {"cell": {"a": 7.842, "b": 4.605, "c": 8.567}, "sites": [["Sr", "4c", 0.0151, 0.25, 0.1834], ["Mg", "4c", 0.1413, 0.25, 0.5629], ["Ge", "4c", 0.2803, 0.25, 0.8914]], "relaxed_in": "r²SCAN", "starting_structure": "a calculated one from the Materials Project"}, "values": {"host_band_gap_eV": 0.39, "stable_charges": [1, 0], "transition_levels": [{"charges": "+1/0", "above_valence_band_eV": 0.17, "below_conduction_band_eV": 0.23}]}, "ground_state": {"method": "r²SCAN", "program": "our DFT code", "energy_above_hull_meV_per_atom": 11, "magnetic_order": "none"}, "notes_on_the_results": {"notes": ["Charges from +1 to −1 were calculated, in a supercell of 48 atoms whose images lie 11.6 Å apart. There, at one mean-value k-point, away from Γ, VASP relaxed eleven defect structures with PBEsol, and then, with r²SCAN, the best at each charge that the defect held. A relaxation stops, often at its first step in the second functional, once it is predicted to gain under 4 meV more in the first or 8 meV in the second, and that gain is counted. One that runs out of steps may have up to 50 meV left. The size correction (after Kumagai and Oba) uses a static permittivity of 23 to 31 by axis, from our DFT code's perturbation theory with r²SCAN. That functional gives this crystal a direct gap of only 0.32 eV, so the permittivity is a rough one, from a coarse k-mesh that avoids the points of high symmetry.", "VASP then ran HSE06 on three of the defect's structures and on the perfect cell, with the atoms held. Those are the states that were stable in r²SCAN or might become so, and the hybrid hasn't tested any other charge. The valence-band top is the perfect cell's highest level, moved by HSE06's own step from its k-point to the true top, and the gap of 0.4 eV is HSE06's by our DFT code. The step from the perfect cell's highest filled level to the valence-band top is 0.35 eV, by two HSE06 runs in our DFT code on r²SCAN's structures: the perfect supercell at its one k-point, and the crystal's own cell on a k-mesh. Having only one k-point shifts that level, usually downwards through the exact exchange, and counting the step from it cancels that error.", "As the Fermi level rises through the gap, the defect's charge goes from +1 to 0. (+1/0) lies 0.17 eV above the valence-band top and 0.23 eV below the conduction-band bottom. No negative state was found to be stable in the gap (though the crossing (0/−1) lies only 0.18 eV inside the conduction band).", "Counting from the valence-band top, the study from r²SCAN's energies, in the same gap, has (+1/0) at 0.16 eV.", "At a charge of +1, it has 3 Mg at 2.11 to 2.15 Å and 2 Sr at 2.62 to 2.76 Å, where Ge had 4 Mg at 2.80 to 3.02 Å and 5 Sr at 3.25 to 3.33 Å (of which 4 Sr are now 4.00 to 4.27 Å away and 1 Mg is now 4.69 Å away), and lies 1.3 Å off the site. At a charge of 0, with one unpaired electron and 48% of the atoms' spin on one N, one Mg, one Ge and one Sr, it has 3 Mg at 2.09 to 2.14 Å and 2 Sr at 2.60 to 2.65 Å, where Ge had 4 Mg at 2.80 to 3.02 Å and 5 Sr at 3.25 to 3.33 Å (of which 4 Sr are now 4.02 to 4.33 Å away and 1 Mg is now 4.65 Å away), and lies 1.5 Å off the site.", "Not every starting structure settled in the search for a distortion that traps an electron at a charge of +1, so a lower state at a charge of 0 may have been missed.", "The remaining notes are on the crystal's structure and ground state.", "The crystal lies 11 meV per atom above another structure of this formula, one built by analogy with a form of BaMgGe, in space group P4/nmm.", "In r²SCAN, a gap as narrow as this crystal's is often half the real one, or less."]}, "run_times": {"this_property": ["Our DFT code, r²SCAN single point (12 atoms, 45 k-points): 9 s on 4 vCPUs (AMD EPYC).", "Our DFT code, HSE06 single point with band energies (12 atoms, 54 k-points, bands at 4 k-points): 85 s on 16 vCPUs (AMD EPYC).", "Our DFT code, r²SCAN single point with band energies (12 atoms, 72 k-points, bands at 4 k-points): 10 s on 4 vCPUs (AMD EPYC).", "Our DFT code, r²SCAN DFPT permittivity and Born charges with their ground state (12 atoms, 45 k-points): 1.7 min on 16 vCPUs (AMD EPYC).", "Our DFT code, r²SCAN DFPT Γ-point phonons with their ground state (12 atoms, 45 k-points): 11 min on 16 vCPUs (AMD EPYC).", "pydefect, finite-size charge corrections, 12 runs: 2 to 4 s each on 4 vCPUs, summing to 36 s.", "Our DFT code, HSE06 single point of the perfect supercell for the step to the valence-band top (48 atoms, 1 k-point): 24 s on 16 vCPUs (Intel Xeon).", "Our DFT code, HSE06 single point with band edges for the step to the valence-band top (12 atoms, 72 k-points): 10 s on 16 vCPUs (Intel Xeon).", "Its runs, timed or not, include those on the perfect crystal, and the semilocal search for the defect's structures."]}}